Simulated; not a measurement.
{"material": "Ti₂Pd₃ on ZnO(10-10)", "family": "contacts to zinc oxide and gallium oxide", "design": {"semiconductor": "ZnO", "face": "(10-10)", "contact": "Ti2Pd3"}, "name": "Ti₂Pd₃ on ZnO(10-10)", "semiconductor": "ZnO", "semiconductor_face": "(10-10)", "contact": "Ti2Pd3", "contact_structure": "relaxed from COD 1522188", "contact_space_group": "Cmcm", "spin": "none, so any magnetic order is left out", "terminating_element": null, "segregated_element": null, "method": "Periodic cells of alternating semiconductor and contact, each with two interfaces and its own orientation of the contact, which takes the strain. The learned potential PET-MAD chose each cell's endings and arrangement. Our DFT code then relaxed all but the semiconductor's middle in r²SCAN (PAW, 480 eV). A barrier joins r²SCAN's Fermi level to the bulk's HSE06 band edges through the electrostatic potential in that middle, with spin–orbit coupling in the valence edge. It and the interface energy are means of the cell's two interfaces. The interface energy is against the bulk semiconductor and the strained contact, whose strain energy is the learned potential's, at the chemical potentials given, which are in the middle of any range that is left free, and against the pure element for any added atoms. That with no reservoir has each cell at the potentials that favour it least, of those that the two crystals allow. A relaxation has settled once its forces are under 0.12 eV/Å and the next step promises under 0.03 eV, or once they are under 0.35 eV/Å and two steps have gained under 0.03 eV.", "check_against_measurements": {"summary": "This method failed its comparison with measurements on such contacts. Against published electron barriers of 28 contacts on ZnO and β-Ga₂O₃, it was 0.57 eV off (root mean square), and 0.28 eV too low on average. The difference between two contacts was 0.75 eV off, which is worse than the 0.25 eV of predicting none, as it makes barriers vary with the metal far more than measured ones do. Compounds and interface energies are unchecked. That comparison came before the search was made to favour stoichiometric faces, and a rerun of most of its cases was still worse than predicting none. The calculated gaps of ZnO and β-Ga₂O₃ are only 2.50 and 4.19 eV, against a measured 3.35 (as quoted in Allen's thesis, University of Canterbury, 2008) and 4.88 (as quoted by Mock et al., Physical Review B 96, 245205, 2017), so hole barriers are probably too low. So these values are this method's, and aren't known to be a real contact's.", "properties": {}}, "notes": ["every interface is clean and at 0 K; the search lets the outer 3 to 4 Å of each crystal mix, which for a reactive metal can take up most or all of the contact, as that may be only 11 Å thick", "the search is short and can miss the lowest arrangement, and the barriers have no image lowering or band bending", "the k-mesh is shifted to leave out the zone's centre, so states at a band's very edge aren't sampled; a negative barrier means that the Fermi level lies in the band, and its size is rough", "VASP supplied the band edges' small steps from the k-mesh to the true extrema, and the spin–orbit shift", "in choosing the cells, any more or less O than a stoichiometric face has was priced at whichever end of the semiconductor's range of chemical potentials favours it least"], "caution": "Some of these results are doubtful; see the notes after them.", "electron_barrier_eV": -0.21, "hole_barrier_eV": 2.71, "hse06_band_gap_eV": 2.5, "interface_energy_J_per_m2": -0.59, "interface_energy_with_no_reservoir_J_per_m2": 0.11, "values_are": "means over the cells", "cells_without_a_result": 0, "barrier_standard_error_eV": 0.27, "barrier_standard_error_is": "from the 0.27 eV by which such a contact's cells usually scatter", "chemical_potentials_against_the_elements_eV": {"Zn": -1.64, "O": -1.64, "Ti": -0.79, "Pd": -0.52}, "cells": [{"contact_face": "(100)", "contact_strains_percent": [6.2, -1.5], "area_angstrom2": 67.7, "formula": "O67Pd31Ti24Zn65", "electron_barrier_eV": -0.21, "hole_barrier_eV": 2.71, "interface_energy_J_per_m2": -0.59, "rough_electron_barriers_at_the_semiconductors_upper_and_lower_faces_from_the_field_in_its_middle_eV": [-0.13, -0.3], "k_mesh": [4, 4, 1], "largest_force_eV_per_angstrom": 0.116, "relaxation_settled": true, "thickest_mixed_layer_angstrom": 2.0, "contact_atoms": 55, "contact_atoms_over_3.6_angstrom_from_the_semiconductors": 28, "structure_from_the_learned_potential": {"lattice_angstrom": [[-6.478, 0.0, 0.0], [-3.239, -10.451, 0.0], [1.614, 0.906, 36.147]], "species": ["Pd", "Pd", "Pd", "Pd", "Pd", "Pd", "Pd", "Pd", "Pd", "Pd", "Pd", "Pd", "Ti", "Ti", "Ti", "Ti", "O", "O", "Ti", "Ti", "Zn", "Zn", "O", "O", "O", "O", "Ti", "O", "Zn", "Zn", "Zn", "Zn", "Zn", "O", "O", "Zn", "O", "O", "Zn", "O", "O", "O", "O", "Zn", "Zn", "Zn", "Zn", "Zn", "O", "Zn", "O", "Zn", "O", "Zn", "O", "Zn", "O", "Zn", "O", "Zn", "O", "Zn", "O", "Zn", "O", "Zn", "O", "Zn", "O", "Zn", "O", "Zn", "O", "Zn", "O", "Zn", "O", "Zn", "O", "Zn", "O", "Zn", "O", "Zn", "O", "Zn", "O", "Zn", "O", "Zn", "O", "Zn", "O", "Zn", "O", "Zn", "O", "Zn", "O", "Zn", "O", "Zn", "O", "Zn", "O", "Zn", "O", "Zn", "O", "Zn", "O", "Zn", "Zn", "Zn", "Zn", "O", "O", "O", "O", "Zn", "O", "Zn", "O", "Zn", "O", "O", "Zn", "O", "Zn", "Zn", "Zn", "Zn", "O", "O", "O", "O", "O", "Zn", "O", "Zn", "Zn", "Zn", "O", "Zn", "Ti", "Zn", "Ti", "O", "O", "O", "O", "Pd", "Ti", "Ti", "Ti", "Zn", "Zn", "Pd", "Pd", "Pd", "Pd", "Pd", "Pd", "Pd", "Pd", "Pd", "Pd", "Pd", "Pd", "Ti", "Ti", "Ti", "Ti", "Ti", "Ti", "Pd", "Pd", "Pd", "Pd", "Pd", "Pd", "Ti", "Ti", "Ti", "Ti", "Ti", "Ti"], "cartesian_positions_angstrom": [[-8.0, -10.253, -14.262], [-5.003, -10.037, -14.274], [-5.031, -3.153, -14.256], [-1.459, -3.352, -14.24], [-8.238, -6.708, -14.176], [-4.739, -6.909, -14.144], [-3.138, -1.634, -12.934], [-6.636, -1.252, -12.815], [-6.374, -5.131, -12.707], [-3.338, -4.802, -12.667], [-6.589, -8.575, -12.489], [-3.163, -8.758, -12.527], [-8.185, -6.753, -11.614], [-5.039, -3.118, -11.468], [-1.458, -3.159, -11.443], [-4.806, -6.98, -11.41], [-4.545, -1.31, -10.911], [-1.763, -1.304, -10.676], [-8.112, -9.946, -10.658], [-4.764, -9.874, -10.617], [-6.525, -5.247, -10.163], [-3.275, -5.01, -10.084], [-4.86, -8.066, -9.84], [-4.487, -3.356, -9.627], [-2.05, -3.416, -9.606], [-3.127, -10.017, -9.511], [-3.232, -1.884, -9.468], [-6.526, -10.152, -9.412], [-6.825, -7.633, -9.354], [-2.903, -7.473, -9.308], [-6.486, -3.203, -8.958], [-6.476, -5.323, -7.621], [-6.466, -0.031, -7.546], [-3.244, -1.857, -7.551], [-6.481, -2.001, -7.482], [-6.481, -10.27, -7.379], [-6.506, -7.326, -7.409], [-3.219, -7.26, -7.391], [-3.238, -5.304, -7.33], [-4.801, -9.845, -6.572], [-1.611, -4.605, -6.557], [-4.868, -4.614, -6.554], [-8.147, -9.851, -6.541], [-4.856, -7.856, -6.527], [-4.845, -2.638, -6.539], [-1.64, -2.629, -6.538], [-8.106, -7.871, -6.439], [-1.613, -5.208, -4.647], [-8.098, -7.184, -4.637], [-4.865, -5.229, -4.643], [-4.858, -7.208, -4.681], [-8.103, -10.463, -4.631], [-4.852, -1.989, -4.709], [-4.851, -10.446, -4.65], [-1.626, -1.978, -4.708], [-3.239, -7.831, -3.74], [-3.239, -9.811, -3.74], [-6.478, -7.831, -3.74], [-6.478, -9.811, -3.74], [-6.478, -2.605, -3.74], [-6.478, -4.585, -3.74], [-3.239, -2.605, -3.74], [-3.239, -4.585, -3.74], [-6.478, -5.218, -1.87], [-6.478, -7.198, -1.87], [-3.239, -5.218, -1.87], [-3.239, -7.198, -1.87], [-6.478, -10.444, -1.87], [-3.239, -1.973, -1.87], [-3.239, -10.444, -1.87], [-6.478, -1.973, -1.87], [-8.097, -7.831, -0.935], [-8.097, -9.811, -0.935], [-4.858, -7.831, -0.935], [-4.858, -9.811, -0.935], [-4.858, -2.605, -0.935], [-4.858, -4.585, -0.935], [-1.619, -2.605, -0.935], [-1.619, -4.585, -0.935], [-4.858, -5.218, 0.935], [-4.858, -7.198, 0.935], [-1.619, -5.218, 0.935], [-8.097, -7.198, 0.935], [-4.858, -10.444, 0.935], [-1.619, -1.973, 0.935], [-8.097, -10.444, 0.935], [-4.858, -1.973, 0.935], [-6.478, -7.831, 1.87], [-6.478, -9.811, 1.87], [-3.239, -7.831, 1.87], [-3.239, -9.811, 1.87], [-3.239, -2.605, 1.87], [-3.239, -4.585, 1.87], [-6.478, -2.605, 1.87], [-6.478, -4.585, 1.87], [-3.239, -5.218, 3.74], [-3.239, -7.198, 3.74], [-6.478, -5.218, 3.74], [-6.478, -7.198, 3.74], [-3.239, -10.444, 3.74], [-6.478, -1.973, 3.74], [-6.478, -10.444, 3.74], [-3.239, -1.973, 3.74], [-4.85, -7.844, 4.639], [-4.857, -9.824, 4.696], [-8.104, -7.84, 4.64], [-8.098, -9.82, 4.684], [-1.62, -2.6, 4.66], [-1.622, -4.579, 4.673], [-4.858, -2.604, 4.661], [-4.857, -4.582, 4.67], [-8.113, -5.239, 6.503], [-4.854, -5.251, 6.498], [-4.866, -0.022, 6.521], [-1.606, -0.006, 6.544], [-8.125, -7.216, 6.528], [-4.813, -7.23, 6.532], [-1.624, -1.986, 6.567], [-4.854, -2.0, 6.571], [-6.473, -7.895, 7.323], [-6.476, -4.574, 7.41], [-6.484, -2.604, 7.465], [-3.254, -4.621, 7.486], [-3.233, -2.638, 7.469], [-6.49, -9.869, 7.489], [-3.22, -9.852, 7.524], [-3.225, -7.865, 7.504], [-6.457, -7.213, 9.141], [-6.529, -5.264, 9.197], [-3.228, -5.317, 9.29], [-3.218, -0.03, 9.324], [0.0, -0.014, 9.364], [-3.227, -2.02, 9.401], [-6.496, -2.014, 9.41], [-3.202, -7.286, 9.447], [-1.63, -4.597, 10.175], [-4.909, -4.658, 10.247], [-4.861, -2.574, 10.235], [-4.858, -9.836, 10.216], [-4.943, -7.775, 10.306], [-7.94, -7.658, 10.356], [-1.627, -2.625, 10.353], [-8.073, -10.084, 10.469], [-7.789, -5.343, 11.941], [-4.875, -4.918, 12.114], [-5.057, -9.824, 12.137], [-8.141, -9.594, 12.262], [-4.809, -2.908, 12.32], [-3.258, -5.731, 12.412], [-1.661, -2.37, 12.369], [-3.31, -8.834, 12.43], [-6.435, -7.474, 12.444], [-3.389, -7.285, 13.489], [-6.538, -2.651, 13.436], [-3.298, -2.133, 13.454], [-6.664, -5.441, 14.058], [-6.278, -9.585, 14.11], [-5.182, -0.538, 14.518], [-1.403, -0.814, 14.97], [-7.933, -7.687, 14.894], [-1.903, -3.846, 15.039], [-4.593, -4.206, 14.915], [-5.181, -7.358, 15.049], [-3.501, -2.051, 16.295], [-6.322, -2.532, 16.34], [-3.135, -6.031, 16.413], [-3.378, -9.12, 16.367], [-6.676, -5.616, 16.545], [-6.464, -9.47, 16.533], [-4.98, -7.491, 17.692], [-1.789, -3.944, 17.67], [-5.061, -0.527, 17.619], [-4.777, -4.146, 17.636], [-1.571, -0.698, 17.589], [-8.053, -7.635, 17.656], [-3.167, -6.026, 19.195], [-6.411, -2.592, 19.144], [-6.386, -9.563, 19.199], [-6.636, -5.584, 19.222], [-3.401, -2.093, 19.114], [-3.388, -9.108, 19.147], [-4.794, -4.19, 20.708], [-1.549, -0.697, 20.661], [-8.045, -7.642, 20.705], [-4.967, -7.49, 20.722], [-1.721, -4.01, 20.76], [-4.962, -0.509, 20.705]]}, "structure_relaxed_in_r2scan": {"lattice_angstrom": [[-6.478, 0.0, 0.0], [-3.239, -10.451, 0.0], [1.607, 0.929, 36.165]], "species": ["Pd", "Pd", "Pd", "Pd", "Pd", "Pd", "Pd", "Pd", "Pd", "Pd", "Pd", "Pd", "Ti", "Ti", "Ti", "Ti", "O", "O", "Ti", "Ti", "Zn", "Zn", "O", "O", "O", "O", "Ti", "O", "Zn", "Zn", "Zn", "Zn", "Zn", "O", "O", "Zn", "O", "O", "Zn", "O", "O", "O", "O", "Zn", "Zn", "Zn", "Zn", "Zn", "O", "Zn", "O", "Zn", "O", "Zn", "O", "Zn", "O", "Zn", "O", "Zn", "O", "Zn", "O", "Zn", "O", "Zn", "O", "Zn", "O", "Zn", "O", "Zn", "O", "Zn", "O", "Zn", "O", "Zn", "O", "Zn", "O", "Zn", "O", "Zn", "O", "Zn", "O", "Zn", "O", "Zn", "O", "Zn", "O", "Zn", "O", "Zn", "O", "Zn", "O", "Zn", "O", "Zn", "O", "Zn", "O", "Zn", "O", "Zn", "O", "Zn", "O", "Zn", "Zn", "Zn", "Zn", "O", "O", "O", "O", "Zn", "O", "Zn", "O", "Zn", "O", "O", "Zn", "O", "Zn", "Zn", "Zn", "Zn", "O", "O", "O", "O", "O", "Zn", "O", "Zn", "Zn", "Zn", "O", "Zn", "Ti", "Zn", "Ti", "O", "O", "O", "O", "Pd", "Ti", "Ti", "Ti", "Zn", "Zn", "Pd", "Pd", "Pd", "Pd", "Pd", "Pd", "Pd", "Pd", "Pd", "Pd", "Pd", "Pd", "Ti", "Ti", "Ti", "Ti", "Ti", "Ti", "Pd", "Pd", "Pd", "Pd", "Pd", "Pd", "Ti", "Ti", "Ti", "Ti", "Ti", "Ti"], "cartesian_positions_angstrom": [[-7.988, -10.186, -14.267], [-5.01, -10.093, -14.315], [-4.996, -3.253, -14.292], [-1.504, -3.387, -14.271], [-8.212, -6.752, -14.212], [-4.797, -6.86, -14.185], [-3.18, -1.665, -12.958], [-6.586, -1.275, -12.885], [-6.421, -5.108, -12.662], [-3.322, -4.84, -12.637], [-6.533, -8.532, -12.519], [-3.228, -8.742, -12.532], [-8.183, -6.803, -11.617], [-5.038, -3.057, -11.512], [-1.454, -3.052, -11.483], [-4.796, -6.987, -11.417], [-4.509, -1.267, -10.911], [-1.751, -1.275, -10.624], [-8.122, -9.891, -10.714], [-4.77, -9.824, -10.59], [-6.499, -5.252, -10.117], [-3.304, -4.971, -10.05], [-4.858, -8.034, -9.814], [-4.517, -3.278, -9.662], [-2.039, -3.4, -9.687], [-3.121, -10.005, -9.534], [-3.231, -1.836, -9.482], [-6.534, -10.139, -9.404], [-6.828, -7.636, -9.362], [-2.926, -7.39, -9.298], [-6.488, -3.202, -8.944], [-6.471, -5.31, -7.589], [-6.46, -0.004, -7.581], [-3.236, -1.86, -7.562], [-6.481, -1.974, -7.472], [-6.478, -10.265, -7.39], [-6.509, -7.316, -7.407], [-3.215, -7.292, -7.358], [-3.24, -5.306, -7.467], [-4.8, -9.847, -6.571], [-1.634, -4.607, -6.555], [-4.842, -4.616, -6.547], [-8.142, -9.85, -6.541], [-4.859, -7.854, -6.531], [-4.842, -2.646, -6.55], [-1.638, -2.638, -6.544], [-8.102, -7.865, -6.432], [-1.618, -5.204, -4.672], [-8.096, -7.183, -4.617], [-4.86, -5.228, -4.667], [-4.86, -7.211, -4.667], [-8.104, -10.466, -4.648], [-4.852, -1.988, -4.703], [-4.849, -10.447, -4.667], [-1.626, -1.977, -4.699], [-3.239, -7.831, -3.74], [-3.239, -9.811, -3.74], [-6.478, -7.831, -3.74], [-6.478, -9.811, -3.74], [-6.478, -2.605, -3.74], [-6.478, -4.585, -3.74], [-3.239, -2.605, -3.74], [-3.239, -4.585, -3.74], [-6.478, -5.218, -1.87], [-6.478, -7.198, -1.87], [-3.239, -5.218, -1.87], [-3.239, -7.198, -1.87], [-6.478, -10.444, -1.87], [-3.239, -1.973, -1.87], [-3.239, -10.444, -1.87], [-6.478, -1.973, -1.87], [-8.097, -7.831, -0.935], [-8.097, -9.811, -0.935], [-4.858, -7.831, -0.935], [-4.858, -9.811, -0.935], [-4.858, -2.605, -0.935], [-4.858, -4.585, -0.935], [-1.619, -2.605, -0.935], [-1.619, -4.585, -0.935], [-4.858, -5.218, 0.935], [-4.858, -7.198, 0.935], [-1.619, -5.218, 0.935], [-8.097, -7.198, 0.935], [-4.858, -10.444, 0.935], [-1.619, -1.973, 0.935], [-8.097, -10.444, 0.935], [-4.858, -1.973, 0.935], [-6.478, -7.831, 1.87], [-6.478, -9.811, 1.87], [-3.239, -7.831, 1.87], [-3.239, -9.811, 1.87], [-3.239, -2.605, 1.87], [-3.239, -4.585, 1.87], [-6.478, -2.605, 1.87], [-6.478, -4.585, 1.87], [-3.239, -5.218, 3.74], [-3.239, -7.198, 3.74], [-6.478, -5.218, 3.74], [-6.478, -7.198, 3.74], [-3.239, -10.444, 3.74], [-6.478, -1.973, 3.74], [-6.478, -10.444, 3.74], [-3.239, -1.973, 3.74], [-4.85, -7.843, 4.65], [-4.858, -9.825, 4.691], [-8.105, -7.839, 4.65], [-8.098, -9.82, 4.677], [-1.62, -2.601, 4.674], [-1.622, -4.58, 4.668], [-4.858, -2.607, 4.674], [-4.856, -4.585, 4.666], [-8.111, -5.241, 6.513], [-4.856, -5.251, 6.509], [-4.871, -0.024, 6.524], [-1.61, -0.006, 6.552], [-8.132, -7.218, 6.521], [-4.815, -7.23, 6.527], [-1.627, -1.987, 6.569], [-4.857, -2.0, 6.571], [-6.477, -7.894, 7.338], [-6.478, -4.573, 7.407], [-6.486, -2.607, 7.489], [-3.252, -4.618, 7.482], [-3.236, -2.638, 7.491], [-6.497, -9.869, 7.48], [-3.222, -9.847, 7.514], [-3.23, -7.859, 7.527], [-6.468, -7.201, 9.136], [-6.519, -5.258, 9.217], [-3.229, -5.305, 9.308], [-3.236, -0.026, 9.331], [-0.017, -0.013, 9.368], [-3.236, -2.015, 9.406], [-6.497, -2.01, 9.416], [-3.204, -7.277, 9.448], [-1.628, -4.582, 10.18], [-4.901, -4.63, 10.234], [-4.864, -2.572, 10.273], [-4.872, -9.816, 10.196], [-4.958, -7.743, 10.34], [-7.948, -7.662, 10.365], [-1.632, -2.62, 10.364], [-8.096, -10.112, 10.46], [-7.764, -5.32, 11.959], [-4.88, -4.965, 12.108], [-5.13, -9.794, 12.115], [-8.175, -9.656, 12.266], [-4.8, -2.91, 12.315], [-3.242, -5.73, 12.383], [-1.651, -2.328, 12.363], [-3.325, -8.87, 12.418], [-6.477, -7.486, 12.428], [-3.348, -7.291, 13.439], [-6.53, -2.636, 13.445], [-3.306, -2.17, 13.455], [-6.658, -5.463, 14.071], [-6.302, -9.533, 14.119], [-5.141, -0.578, 14.553], [-1.416, -0.788, 14.935], [-7.924, -7.667, 14.928], [-1.918, -3.871, 15.009], [-4.643, -4.181, 14.981], [-5.14, -7.345, 15.025], [-3.447, -2.056, 16.349], [-6.389, -2.47, 16.391], [-3.127, -5.998, 16.426], [-3.371, -9.165, 16.379], [-6.673, -5.622, 16.553], [-6.444, -9.441, 16.543], [-4.938, -7.48, 17.666], [-1.784, -3.943, 17.669], [-5.022, -0.531, 17.649], [-4.82, -4.114, 17.636], [-1.581, -0.674, 17.597], [-8.059, -7.63, 17.662], [-3.144, -6.022, 19.189], [-6.427, -2.55, 19.149], [-6.423, -9.562, 19.211], [-6.63, -5.585, 19.221], [-3.385, -2.118, 19.121], [-3.364, -9.095, 19.125], [-4.83, -4.179, 20.681], [-1.593, -0.688, 20.676], [-8.078, -7.632, 20.709], [-4.942, -7.487, 20.68], [-1.695, -4.044, 20.739], [-4.93, -0.532, 20.723]]}}], "notes_on_the_results": {"notes": ["in cell 1 one or more of the contact's atoms have at least four O neighbours, as in their oxide, which the mixed layer's thickness can miss; the barrier is that of this reacted interface", "at electron barriers under 0.37 eV the Fermi level is inside r²SCAN's own conduction band, whose electrons may hold the barrier up", "in its cell the two crystals have mixed, so the interface isn't abrupt: the barrier there is that of the mixed layer found, and not of the contact's own crystal and face, and the interface energy includes the heat of that reaction, as far as this thin cell and short search let it go", "the search could add or remove atoms at the chemical potentials given, as if from a reservoir, and the interface energy includes what that gained; had the two crystals been their only source, with pure elements left over, the same cells would give 0.11 J/m², or less if those elements reacted in turn"]}, "run_times": ["structure search with the learned potential PET-MAD (187 atoms): 722 s on 16 vCPUs (AMD EPYC).", "r²SCAN relaxation in our DFT code (187 atoms): 254 s on 16 vCPUs (Intel Xeon).", "r²SCAN single point in our DFT code (187 atoms): 2,038 s on 16 vCPUs (Intel Xeon)."]}